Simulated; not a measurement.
{"formula": "La2IrGe3", "space_group": "Fmmm", "property": "Mössbauer parameters", "of": {"nucleus": "193Ir"}, "method": {"name": "r²SCAN", "program": "dft", "known_error": "These runs use's own PAW data, which differ from the ground state's."}, "notes": ["Spin–orbit coupling is left out, which can move the gradients at and beside Ir. In our tests it moved some heavy elements' by next to nothing, and Bi's in Bi₂Se₃ by over half.", "The line was fitted to shifts from −2.26 to +0.26 mm/s, so one outside that range may be further off."], "values": {"sites": {"Ir": {"isomer_shift_mm_per_s": 0.3, "quadrupole_splitting_mm_per_s": 5.2, "Vzz_1e21_V_per_m2": 33.6, "asymmetry": 0.11, "Vzz_axis": "along b"}}}, "structure": {"cell": {"a": 8.581, "b": 8.729, "c": 14.757}, "sites": [["La", "8f", 0.25, 0.25, 0.25], ["La", "8h", 0, 0.2442, 0], ["Ir", "8i", 0, 0, 0.1648], ["Ge", "8i", 0, 0, 0.3301], ["Ge", "16n", 0.2487, 0, 0.0849]], "relaxed_in": "r²SCAN", "starting_structure": "a calculated one from the Alexandria database"}, "ground_state": {"method": "r²SCAN", "program": "dft", "energy_above_hull_meV_per_atom": 0, "magnetic_order": "none"}, "notes_on_the_results": {"notes": ["The parameters are for atoms at rest. Velocities are for the γ ray of 73 keV. The splitting has the sign of eQVzz, for the ground level's tabulated quadrupole moment Q of +751 mb (Stone, IAEA, INDC(NDS)-0833, 2021).", "By Löwdin's projections in the DFT code, Ir's d orbitals hold 8.15 electrons, and dxy + dx²−y² − (dxz + dyz)/2 − dz² is −0.16, with z along the axis of Vzz. These counts move charge from anions to cations, so they compare only between sites with like neighbours, and to about 0.03 electron. A positive imbalance makes Vzz more positive, but uneven p orbitals, which aren't counted, often outweigh it.", "The isomer shift is against Ir metal, from the density at the nucleus by a straight line that is fitted to the measured shifts of 7 sites. So few sites make the known error itself unsure, and five of them are complex ions, which we calculated in salts of our own choice."]}, "run_times": {"this_property": ["r²SCAN single point with electric field gradients (12 atoms, 720 k-points): 3.4 min on 4 vCPUs (Intel Xeon).", "r²SCAN single point with electric field gradients on a coarser k-mesh as a check (12 atoms, 360 k-points): 51 s on 4 vCPUs (Intel Xeon).", "r²SCAN single point (12 atoms, 360 k-points): 18 s on 16 vCPUs (AMD EPYC).", "Together these used 22 vCPU-minutes."]}}